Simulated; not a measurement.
{"formula": "MgBeS2", "space_group": "Cm", "property": "large polarons", "method": {"name": "r²SCAN, by Fröhlich's model and Feynman's solution of it, from the band masses, the Born charges and the vibrations at Γ", "program": "dft", "known_error": "In our tests on six simple semiconductors and halides, the electrons' coupling lay within 20% of the value that follows from measurements in five (listed by Devreese, arXiv:cond-mat/0004497) and was half of it in CuCl (whose measured phonon we took from memory), and holes, edges of d or f bands and compounds of Pb, Bi or Po weren't tested."}, "notes": ["Masses are in electron masses, at the polar phonons' energy from each band edge, and α is the Fröhlich coupling. The model leaves out short-range forces, which can trap a carrier whatever its α.", "Here k is in the reciprocal vectors of the cell that is given.", "The remaining notes are on the crystal's structure and ground state.", "The gap in r²SCAN is typically 20 to 30% too narrow, by our tests."], "caution": "Some of these results are doubtful; see the notes after them.", "structure": {"cell": {"a": 12.232, "b": 3.672, "c": 6.567, "beta": 99.01}, "sites": [["Mg", "2a", 0, 0, 0], ["Mg", "2a", 0.2405, 0, 0.7218], ["Be", "2a", 0.4886, 0, 0.478], ["Be", "2a", 0.7478, 0, 0.2447], ["S", "2a", 0.2009, 0, 0.0758], ["S", "2a", 0.4408, 0, 0.772], ["S", "2a", 0.6644, 0, 0.5063], ["S", "2a", 0.9237, 0, 0.3229]], "relaxed_in": "r²SCAN", "starting_structure": "a calculated one from the Alexandria database"}, "values": {"electron_frohlich_coupling": null, "electron_polaron_binding_meV": null, "electron_polaron_mass_m_e": null, "hole_frohlich_coupling": 1.52, "hole_polaron_binding_meV": 97, "hole_polaron_mass_m_e": 1.5, "mean_longitudinal_polar_phonon_meV": 62}, "ground_state": {"method": "r²SCAN", "program": "dft", "energy_above_hull_meV_per_atom": 82, "magnetic_order": "none"}, "notes_on_the_results": {"notes": ["ε∞ is 4.35 and ε₀ is 7.29, and 1/ε∞ − 1/ε₀, as a mean over directions, is 0.0923. The longitudinal polar modes that screen most lie between 48 and 74 meV.", "Electrons, at the zone-boundary point k = (0.5, 0.5, −0.5): the conductivity mass is 0.47, and α uses ⟨√m⟩² = 0.48. Summed over the polar modes, α is 0.96, and with a mean phonon of 62 meV the length √(ħ/2mω) is 11.2 Å. The polaron is bound by 60.5 meV, and its mass is 0.56. None of these numbers for the electrons counts as a value, since in r²SCAN another valley at the zone-boundary point k = (1, 0, 0), or a flat stretch of the band, lies within 0.05 eV of their edge, and the model leaves that out.", "Holes, at Γ: the conductivity mass is 0.94, and α uses ⟨√m⟩² = 1.3. Summed over the polar modes, α is 1.52, and with a mean phonon of 63 meV the length √(ħ/2mω) is 6.9 Å. The polaron is bound by 97.3 meV, and its mass is 1.5. With the band's anisotropy, the coupling adds to the polaron's mass, to first order, as α = 2.38 would in a round band. By direction and band, the masses run from about 0.27 to 8.7 or more, so one mass stands for them only roughly.", "Each band within 0.12 eV of an edge is calculated out to 0.4 Å⁻¹ from it, and interpolated smoothly between the calculated directions. The conductivity mass is from the carriers' mean squared speed in those bands, by Boltzmann's weights. Their kT is set to two fifths of the phonons' energy, so that a parabolic band's current would be carried at that energy.", "For the coupling and the range of masses, a band is taken as a parabola in each direction, which understates α and the polaron's mass where it flattens further out. Where it doesn't reach the phonons' energy, the parabola is fitted where it comes nearest to that, and is rough. In the coupling, a split-off band counts by its Boltzmann factor at 300 K, or is left out if it's over 0.04 eV away and flat in some direction. A polaron's mass is the conductivity mass times the factor that Feynman's whole solution gives for the ellipsoid that best fits its band."]}, "run_times": {"this_property": ["r²SCAN DFPT Γ-point phonons, permittivity and Born charges with their ground state (8 atoms, 72 k-points, further k-points of its own for the field's response): 17 s on 16 vCPUs (AMD EPYC).", "r²SCAN single point with band energies (8 atoms, 72 k-points, bands at 189 k-points): 7 s on 16 vCPUs (AMD EPYC).", "r²SCAN single point with band energies, 3 runs (8 atoms, 72 k-points): from 6 s (bands at 5 k-points) to 11 s (bands at 105 k-points) on 4 vCPUs (AMD EPYC), summing to 23 s.", "Together these used 7.9 vCPU-minutes."]}}